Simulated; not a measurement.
{"formula": "Zn2GeO4", "space_group": "R-3", "property": "relaxed structure and ground state", "method": {"name": "vdW-DF2", "program": "VASP 6.6.1", "in_general": "The crystal is relaxed with density functional theory in VASP, a plane-wave PAW code, using vdW-DF2, a nonlocal van der Waals functional, with spin. DFT starts from a learned potential's guess (PET-MAD or PET-OMat) where that lies near the starting structure, and from the starting structure too where the guess goes far. A few collinear magnetic orders are tried wherever a moment survives, and the relaxation keeps the starting symmetry unless such an order lowers it. All this is at 0 K, for perfectly ordered crystals, without zero-point energy, spin–orbit coupling or a Hubbard U. VASP gives the energies, forces and stresses, and our own optimiser moves the atoms and the cell, with the stress corrected for the finite cutoff."}, "values": {"volume_Å3_per_atom": 14.52, "density_g_per_cm3": 4.37, "formation_energy_eV_per_atom": -1.708, "band_gap_eV": 1.6, "least_direct_gap_eV": 1.6, "magnetic_order": "none"}, "structure": {"cell": {"a": 14.667, "c": 9.823}, "sites": [["Zn", "18f", 0.02, 0.2111, 0.0841], ["Zn", "18f", 0.0239, 0.2145, 0.4171], ["Ge", "18f", 0.0186, 0.2132, 0.7501], ["O", "18f", 0.002, 0.3274, 0.7488], ["O", "18f", 0.0831, 0.2084, 0.9043], ["O", "18f", 0.0865, 0.2097, 0.5975], ["O", "18f", 0.1001, 0.214, 0.2496]], "relaxed_in": "vdW-DF2", "starting_structure": "a measured one from the Crystallography Open Database", "before_relaxation": {"space_group": "R-3", "cell": {"a": 14.27, "c": 9.581}, "sites": [["Zn", "18f", 0.021, 0.215, 0.083], ["Zn", "18f", 0.021, 0.215, 0.417], ["Ge", "18f", 0.021, 0.215, 0.75], ["O", "18f", 0.001, 0.329, 0.75], ["O", "18f", 0.091, 0.221, 0.904], ["O", "18f", 0.091, 0.222, 0.597], ["O", "18f", 0.109, 0.223, 0.25]]}}, "measured": ["Measured at an unlisted temperature: a = 14.270 Å and c = 9.581 Å (Soviet Physics Crystallography 15, 387, 1970; COD 9014631). The relaxed volume is 8.3% larger. In the measured cell, the relaxed fractional coordinates put every atom within 0.16 Å of its measured place."], "notes_on_the_results": {"notes": ["Relaxed Zn₂GeO₄: space group R-3, 42 atoms in the primitive cell, 14.52 Å³ per atom, 4.37 g/cm³", "Neighbours: Zn1 and Zn2 have 4 O at 1.99 to 2.04 Å [ZnO₄ tetrahedron, angles 104 to 117°]. Ge has 4 O (3 at 1.81 and 1 at 1.82 Å) [GeO₄ tetrahedron, angles 106 to 113°]. O1, O2, O3 and O4 have 1 Ge at 1.81 to 1.82 Å and 2 Zn at 1.99 to 2.04 Å. The shortest Zn–Zn distance is 3.27 Å and Zn–Ge 3.27 Å.", "DFT ends in this structure both from the starting structure and from a learned potential's guess.", "Formation energy: −1.708 eV per atom, from hcp Zn (space group P6_3/mmc), Ge (space group Fd-3m) and O₂ molecules.", "Magnetism: no moments survive from a start with parallel spins.", "Band gap (vdW-DF2): 1.60 eV, direct, at Γ."]}, "run_times": {"this_calculation": ["The learned potential PET-MAD, first guess at the structure, which DFT may not use (42 atoms): 16 s on 4 vCPUs (AMD EPYC).", "VASP, vdW-DF2 single point, 3 runs (42 atoms): from 4.5 min (2×2×2 k-mesh, spin-polarised, light settings) to 7.5 min (32 k-points) on 32 vCPUs (AMD EPYC), summing to 17 min.", "The learned potential PET-OMat, finite-difference Hessian to precondition DFT's relaxation, 2 runs (42 atoms): 15 to 24 s each on 4 vCPUs (Intel Xeon).", "VASP, vdW-DF2 relaxation, 2 runs (42 atoms, 2×2×2 k-mesh): 7.8 min (3 steps) and 15 min (6 steps) on 32 vCPUs (AMD EPYC).", "VASP, vdW-DF2 single point with band energies (42 atoms, 3×3×3 k-mesh, bands at 50 k-points): 17 min on 32 vCPUs (AMD EPYC).", "Together these used 31 vCPU-hours."]}}